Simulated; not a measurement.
{"formula": "Y3Co2Sn4", "space_group": "C2/m", "property": "magnetic moments under pressure", "method": {"name": "r²SCAN, from cells of slightly less and more volume with the shape and atoms relaxed, at 0 K", "program": "dft", "known_error": "In our tests of r²SCAN on three strongly magnetic metals, the net moment's fall with pressure was within 12% of the measured one in two of them, but three times too small in YFe₂, and in 29 crystals whose d ln m/d ln V was 1 or more, another meta-GGA found no magnetic order in half, and typically differed by a factor of two in the rest."}, "notes": ["The values leave out spin–orbit coupling.", "The remaining notes are on the crystal's structure and ground state.", "r²SCAN puts the magnetic metals Cr, Fe and Co too low in energy beside many of their compounds, so one that has been made can seem unstable, most of all where that element is among its competing phases.", "r²SCAN can give a metal moments that are too large, or that the real one lacks, and can choose the wrong order."], "caution": "The crystal's structure or ground state is in some doubt; see the notes after the results.", "structure": {"cell": {"a": 11.203, "b": 4.472, "c": 8.591, "beta": 107.37}, "sites": [["Y", "2a", 0, 0, 0], ["Y", "4i", 0.3662, 0, 0.3157], ["Co", "4i", 0.3048, 0, 0.6234], ["Sn", "4i", 0.088, 0, 0.3917], ["Sn", "4i", 0.297, 0, 0.9197]], "relaxed_in": "r²SCAN", "starting_structure": "a calculated one from the Alexandria database"}, "values": {"log_moment_slope_with_log_volume": 1.13, "hydrostatic_bulk_modulus_GPa": 75.9}, "ground_state": {"method": "r²SCAN", "program": "dft", "energy_above_hull_meV_per_atom": 37, "magnetic_order": "antiferromagnetic"}, "notes_on_the_results": {"notes": ["With 2% less and more volume (steps of 0.02 in ln V), and the shape and atoms relaxed, in the same magnetic order, the pressure changes by +1.59 and −1.45 GPa, which is a bulk modulus of 75.9 GPa. Each 1% of volume changes a by 0.43%, b by 0.22% and c by 0.34%, and the angles too.", "The integral of the spin density's size, which is 0.44 μB per atom, changes by −2.39% when squeezed and by +2.14% when stretched, so d ln m/d ln V is 1.13.", "The remaining notes are on the crystal's structure and ground state.", "In its magnetic order, a distortion shifts atoms by up to 0.02 Å, which is averaged out in the structure that is given."]}, "run_times": {"this_property": ["r²SCAN relaxation in a fixed cell, 9 runs (18 atoms, 240 k-points, spin-polarised): from 99 s (1 step) to 3.3 min (4 steps) on 16 vCPUs (AMD EPYC), summing to 20 min."]}}